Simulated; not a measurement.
{"formula": "KHgSbS3", "space_group": "C2/c", "property": "large polarons", "method": {"name": "r²SCAN+rVV10, by Fröhlich's model and Feynman's solution of it, from the band masses, the Born charges and the vibrations at Γ, with the response to a field in r²SCAN", "program": "dft", "known_error": "In our tests on six simple semiconductors and halides, the electrons' coupling lay within 20% of the value that follows from measurements in five (listed by Devreese, arXiv:cond-mat/0004497) and was half of it in CuCl (whose measured phonon we took from memory), and holes, edges of d or f bands and compounds of Pb, Bi or Po weren't tested."}, "notes": ["Spin–orbit coupling is left out. Where an edge is made of the levels of Hg or Sb, other than s levels, it can change that carrier's mass severalfold, and the other values change with the mass.", "Masses are in electron masses, at the polar phonons' energy from each band edge, and α is the Fröhlich coupling. The model leaves out short-range forces, which can trap a carrier whatever its α.", "Here k is in the reciprocal vectors of the cell that is given.", "The remaining notes are on the crystal's structure and ground state.", "The gap in r²SCAN+rVV10 is typically 20 to 30% too narrow, by our tests."], "caution": "Some of these results are doubtful; see the notes after them.", "values": {"electron_frohlich_coupling": 2.38, "electron_polaron_binding_meV": 49, "electron_polaron_mass_m_e": 1.1, "hole_frohlich_coupling": 3.43, "hole_polaron_binding_meV": 72, "hole_polaron_mass_m_e": null, "mean_longitudinal_polar_phonon_meV": 20}, "structure": {"cell": {"a": 9.018, "b": 8.582, "c": 16.936, "beta": 104.74}, "sites": [["K", "8f", 0.1791, 0.0677, 0.0798], ["Hg", "4e", 0, 0.3021, 0.25], ["Hg", "4e", 0, 0.8196, 0.25], ["Sb", "8f", 0.1696, 0.4175, 0.5942], ["S", "8f", 0.0287, 0.2255, 0.8972], ["S", "8f", 0.1092, 0.256, 0.3971], ["S", "8f", 0.2359, 0.4976, 0.7339]], "relaxed_in": "r²SCAN+rVV10", "starting_structure": "a measured one from the Crystallography Open Database"}, "ground_state": {"method": "r²SCAN+rVV10", "program": "dft", "energy_above_hull_meV_per_atom": 1, "magnetic_order": "none"}, "notes_on_the_results": {"notes": ["ε∞ is 5.96 and ε₀ is 14.0, and 1/ε∞ − 1/ε₀, as a mean over directions, is 0.0947. The longitudinal polar modes that screen most lie between 6 and 40 meV. One mean stands for them only roughly.", "Electrons, at Γ: the conductivity mass is 0.59, and α uses ⟨√m⟩² = 0.77. Summed over the polar modes, α is 2.38, and with a mean phonon of 20 meV the length √(ħ/2mω) is 15.8 Å. The polaron is bound by 49.0 meV, and its mass is 1.1. With the band's anisotropy, the coupling adds to the polaron's mass, to first order, as α = 3.03 would in a round band. By direction and band, the masses run from about 0.27 to 3.4 or more, so one mass stands for them only roughly.", "Holes, at the zone-boundary point k = (1, 0, 0): the conductivity mass is 1.2, and α uses ⟨√m⟩² = 1.6. Summed over the polar modes, α is 3.43, and with a mean phonon of 20 meV the length √(ħ/2mω) is 10.9 Å. The polaron is bound by 71.7 meV, and its mass is 3.0. With the band's anisotropy, the coupling adds to the polaron's mass, to first order, as α = 4.27 would in a round band. By direction and band, the masses run from about 0.73 to 6.6 or more, so one mass stands for them only roughly. The band is no ellipsoid, and by a rough estimate its warping could change the polaron's mass by over a fifth. So the polaron's mass counts as no value.", "Each band within 0.12 eV of an edge is calculated out to 0.4 Å⁻¹ from it, and interpolated smoothly between the calculated directions. The conductivity mass is from the carriers' mean squared speed in those bands, by Boltzmann's weights. Their kT is set to two fifths of the phonons' energy, so that a parabolic band's current would be carried at that energy.", "For the coupling and the range of masses, a band is taken as a parabola in each direction, which understates α and the polaron's mass where it flattens further out. Where it doesn't reach the phonons' energy, the parabola is fitted where it comes nearest to that, and is rough. In the coupling, a split-off band counts by its Boltzmann factor at 300 K, or is left out if it's over 0.04 eV away and flat in some direction. A polaron's mass is the conductivity mass times the factor that Feynman's whole solution gives for the ellipsoid that best fits its band.", "The lowest vibration at Γ, at 20 cm⁻¹, is too near zero to tell whether the crystal would distort."]}, "run_times": {"this_property": ["r²SCAN+rVV10 finite-difference Γ-point phonons with their ground state (24 atoms, 24 k-points): 15 min on 16 vCPUs (Intel Xeon).", "r²SCAN DFPT permittivity and Born charges with their ground state (24 atoms, 24 k-points, further k-points of its own for the field's response): 2.9 min on 16 vCPUs (Intel Xeon).", "r²SCAN+rVV10 single point with band energies, 2 runs (24 atoms, 18 k-points, bands at 105 k-points): 44 s to 1.8 min each on 16 vCPUs (Intel Xeon).", "Together these used 5.4 vCPU-hours."]}}